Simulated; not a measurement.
{"material": "amorphous SiO₂/largely crystalline HfO₂ with an oxide layer of 50% Ge and 50% Li, at 3.6×10¹⁴ cations/cm²", "family": "thinner and thicker dipole layers between amorphous silica and largely crystalline hafnia", "design": {"dopant": "Li", "codopant": "Ge", "share": 50, "cations": 4}, "added_cations_1e14_per_cm2": {"Ge": 1.81, "Li": 1.81}, "method": "Learned potentials made this structure. NEP89 quenched the two films, and PET-MAD relaxed them, and then, with every mass set to 25 u, melted the middle of the stack at 5000 K, held it at 3200 K for 4.5 ps, cooled it to 1400 K in 9 ps and then to 100 K, and relaxed it. r²SCAN at 500 eV (PAW, Γ point, dipole correction) then relaxed it for up to 12 steps, towards 0.12 eV/Å. Atoms tagged 0 stayed where the potentials put them, and those tagged 2 moved as one body. The undoped stacks' and crystalline oxides' values were calculated beforehand in the DFT code, with the same PAW files. A threshold shift is the vacuum step of a blank, which is the same stack with a layer of HfO₂, less this stack's. The blank's layer has as many cations as this one. What HSE06 adds to the blank is taken from a blank with eight. No cell was tested for whether bonds still join the silica to the hafnia.", "check_against_measurements": "At this dose the method failed its check. With La, Al and Y, mean shifts from the blank were 0.165 V off, where predicting no shift gives 0.166, though the three came out in the measured order. From the stack with no layer, which wasn't the check's zero, they were 0.05 V off. The measured values were interpolated or scaled from other doses, and the other elements and quantities are unchecked at this one. No measured shift was compared for Ge. No measured shift was compared for Li.", "limits": "There is no silicon channel, gate metal or fixed charge, and the layer was put at the interface by hand. The potentials have no explicit long-range electrostatics. PET-MAD's energies favour large dipoles more than r²SCAN's do, so it probably exaggerates differences between layers. The slab's free faces can set its gap. The melt's height is fixed by an assumed volume for each oxide, which the added thickness mostly repeats.", "note": "This is one small glass. Its step scatters from glass to glass by 0.6 to 1.2 V, depending on the layer, so only the mean of many is a prediction. A state's shares are as the DFT code divides it among the atoms, and another division would give other shares.", "zero_of_the_shifts": "The blank only adds HfO₂ to HfO₂, which should shift nothing, yet its vacuum step lies 0.21 ± 0.05 V from that of the stack with no layer, for an unknown cause. So the zero of these shifts is unsure by about that much, and those from the blank were mostly more negative than the measured ones.", "threshold_shift_of_all_cells_V": {"mean": -0.476, "standard_error": 0.076, "cells": 126, "mean_from_the_stack_with_no_layer": -0.257}, "r2SCAN": {"vacuum_step_hafnia_less_silica_eV": -2.236, "slab_gap_eV": 3.977, "highest_filled_state_shares": {"O": 0.94, "Si": 0.03, "Hf": 0.0, "Ge": 0.0, "Li": 0.02}, "lowest_empty_state_shares": {"O": 0.39, "Si": 0.0, "Hf": 0.61, "Ge": 0.0, "Li": 0.0}, "threshold_shift_V": 0.825, "largest_force_left_eV_per_angstrom": 0.476, "dopants": {"Ge": {"effective_coordination_number": 4.43, "oxygen_bond_angstrom": 1.792, "share_of_its_oxygens_on_Si": 0.5, "share_of_its_oxygens_on_Hf": 0.38}, "Li": {"effective_coordination_number": 2.38, "oxygen_bond_angstrom": 1.93, "share_of_its_oxygens_on_Si": 0.75, "share_of_its_oxygens_on_Hf": 0.5}}, "Si_O_Si_bridges": 43, "oxygens_on_one_Si": 10, "O_O_bonds": 0}, "structure_from_the_learned_potentials": {"cell_angstrom": [10.5, 10.5, 28.0], "elements": "O Si O Si O O Si Si O Si O Si O O O O Si O O O O Si Si O O O Si O O O O O Si O O O O Si O O O O Si O O Si Si Si O O O Si O O Si O O O O O O Si Si O O O O O Si Si Si Si O Hf O O Hf O O O Hf Hf O O O Hf O Hf O Hf O O Hf O O O O Hf O O O O O Hf Hf O O Hf Hf O O Hf Hf O Hf O O Hf O O O O O O O O Hf O Hf O Hf O O O O O O Hf O O O Hf Hf Hf Ge O O O Ge Li Li O O", "tags": "001110000111110001010111100110010101011101101011111100110110000000000011112222222112121111212222121111112121222222222121111222211122121211112111111111111", "positions_angstrom": [[10.264, 2.8, 5.719], [2.263, 7.018, 7.264], [6.942, 5.795, 12.611], [7.61, 0.652, 12.659], [4.759, 6.716, 11.192], [3.798, 2.827, 8.509], [10.419, 5.594, 7.759], [8.931, 3.667, 6.228], [3.517, 6.931, 6.261], [4.424, 8.279, 11.539], [4.918, 1.466, 10.382], [3.809, 2.632, 10.143], [8.852, 4.409, 11.637], [5.506, 9.271, 10.946], [2.628, 7.058, 8.844], [5.298, 7.05, 8.085], [6.586, 6.3, 8.677], [8.613, 9.89, 12.978], [7.691, 7.498, 8.742], [8.831, 6.878, 10.952], [1.378, 5.684, 7.081], [8.96, 8.922, 14.258], [5.537, 1.044, 15.163], [9.151, 2.359, 10.152], [0.57, 0.228, 11.248], [4.754, 1.205, 6.567], [3.985, 2.627, 6.904], [7.142, 0.545, 11.094], [3.049, 8.655, 10.801], [5.816, 10.239, 8.538], [1.142, 0.468, 6.35], [9.736, 5.336, 16.91], [9.658, 3.0, 8.789], [2.095, 0.983, 13.252], [2.437, 2.69, 6.356], [3.881, 5.581, 13.381], [10.167, 6.987, 8.536], [7.858, 5.634, 11.304], [4.08, 4.053, 10.994], [6.435, 0.873, 13.807], [7.506, 3.908, 5.442], [0.696, 8.094, 10.62], [5.855, 0.154, 10.164], [3.308, 9.922, 7.66], [0.388, 2.729, 12.117], [5.055, 7.336, 6.497], [0.288, 9.624, 10.131], [9.062, 7.664, 9.555], [6.794, 5.483, 10.081], [8.454, 2.029, 12.714], [9.243, 9.271, 9.769], [3.786, 5.495, 11.719], [1.452, 8.335, 6.756], [1.031, 9.946, 8.756], [2.129, 7.4, 10.343], [2.433, 2.032, 10.717], [5.306, 8.948, 6.274], [2.305, 6.059, 11.255], [7.613, 4.927, 15.245], [5.923, 6.235, 5.632], [10.247, 4.506, 8.942], [1.723, 9.815, 7.334], [6.281, 4.722, 6.203], [6.855, 5.044, 7.692], [4.933, 3.802, 6.275], [8.547, 2.899, 7.611], [9.44, 5.187, 6.538], [0.447, 2.175, 8.204], [0.943, 2.064, 6.635], [4.836, 10.209, 7.232], [1.439, 1.486, 11.897], [9.343, 2.886, 11.687], [2.367, 5.029, 16.863], [0.313, 9.341, 16.993], [0.638, 6.346, 22.495], [0.632, 8.788, 22.556], [9.387, 2.4, 22.134], [2.383, 6.395, 20.536], [4.133, 6.345, 22.493], [2.384, 1.148, 20.552], [2.383, 7.641, 22.125], [4.132, 3.762, 16.787], [0.589, 10.449, 18.867], [9.384, 9.12, 20.743], [3.384, 7.702, 15.641], [5.886, 2.4, 22.134], [7.568, 0.154, 18.918], [6.046, 1.754, 18.509], [9.489, 2.839, 16.814], [2.434, 6.324, 18.408], [5.881, 6.399, 20.535], [4.071, 2.477, 18.403], [0.637, 4.982, 21.018], [2.384, 3.866, 20.737], [7.635, 8.788, 22.558], [0.635, 3.544, 22.553], [7.836, 2.73, 18.789], [9.384, 7.644, 22.126], [9.36, 0.224, 16.946], [4.135, 10.465, 18.697], [5.988, 8.382, 17.438], [6.002, 7.23, 14.698], [5.06, 5.604, 16.64], [9.603, 6.567, 18.417], [4.134, 10.234, 21.034], [2.189, 10.141, 16.878], [9.387, 6.396, 20.539], [0.735, 3.822, 17.258], [7.636, 10.236, 21.036], [5.886, 3.87, 20.739], [7.636, 1.102, 22.511], [2.385, 2.398, 22.134], [0.634, 10.234, 21.035], [9.388, 3.866, 20.735], [7.638, 4.982, 21.016], [0.638, 1.101, 22.511], [4.133, 8.786, 22.554], [9.432, 1.486, 18.49], [4.136, 1.1, 22.51], [4.089, 8.403, 13.119], [3.841, 7.696, 18.426], [2.198, 2.474, 16.63], [6.081, 3.404, 17.287], [5.886, 9.124, 20.747], [7.638, 3.545, 22.549], [5.885, 1.152, 20.552], [5.884, 7.642, 22.125], [0.9, 7.614, 17.963], [7.545, 9.604, 17.118], [7.756, 9.3, 15.243], [4.134, 4.982, 21.017], [2.384, 9.12, 20.743], [7.613, 5.658, 18.528], [9.386, 1.147, 20.553], [8.982, 8.261, 17.64], [7.633, 6.347, 22.489], [6.405, 0.874, 16.621], [2.406, 1.19, 18.337], [0.689, 5.18, 18.941], [4.51, 10.316, 15.367], [4.134, 3.543, 22.55], [7.946, 4.153, 17.013], [4.034, 9.159, 16.942], [5.588, 6.506, 18.254], [7.388, 6.291, 14.21], [0.729, 2.5, 18.75], [4.645, 2.417, 15.268], [4.12, 5.157, 18.944], [4.316, 7.089, 14.296], [1.79, 9.704, 13.739], [2.814, 1.604, 14.852], [10.454, 9.138, 14.944], [8.805, 7.312, 13.998]]}, "structure_after_r2SCAN": {"cell_angstrom": [10.5, 10.5, 28.0], "elements": "O Si O Si O O Si Si O Si O Si O O O O Si O O O O Si Si O O O Si O O O O O Si O O O O Si O O O O Si O O Si Si Si O O O Si O O Si O O O O O O Si Si O O O O O Si Si Si Si O Hf O O Hf O O O Hf Hf O O O Hf O Hf O Hf O O Hf O O O O Hf O O O O O Hf Hf O O Hf Hf O O Hf Hf O Hf O O Hf O O O O O O O O Hf O Hf O Hf O O O O O O Hf O O O Hf Hf Hf Ge O O O Ge Li Li O O", "tags": "001110000111110001010111100110010101011101101011111100110110000000000011112222222112121111212222121111112121222222222121111222211122121211112111111111111", "positions_angstrom": [[10.264, 2.8, 5.719], [2.263, 7.018, 7.264], [6.959, 5.682, 12.526], [7.727, 0.64, 12.354], [4.818, 6.75, 11.275], [3.798, 2.827, 8.509], [10.419, 5.594, 7.759], [8.931, 3.667, 6.228], [3.517, 6.931, 6.261], [4.406, 8.292, 11.656], [4.901, 1.466, 10.409], [3.824, 2.652, 10.13], [8.971, 4.425, 11.625], [5.478, 9.376, 11.146], [2.628, 7.058, 8.844], [5.298, 7.05, 8.085], [6.586, 6.3, 8.677], [8.762, 9.887, 12.558], [7.691, 7.498, 8.742], [8.845, 6.866, 10.925], [1.378, 5.684, 7.081], [9.125, 8.962, 13.845], [5.723, 1.077, 14.797], [9.234, 2.355, 10.169], [0.571, 0.26, 11.194], [4.754, 1.205, 6.567], [3.985, 2.627, 6.904], [7.24, 0.574, 10.811], [3.106, 8.672, 10.773], [5.816, 10.239, 8.538], [1.142, 0.468, 6.35], [9.909, 5.42, 16.435], [9.658, 3.0, 8.789], [2.266, 0.869, 13.076], [2.437, 2.69, 6.356], [3.914, 5.473, 13.398], [10.167, 6.987, 8.536], [7.915, 5.586, 11.245], [4.122, 4.066, 10.978], [6.494, 0.79, 13.42], [7.506, 3.908, 5.442], [0.743, 8.111, 10.657], [5.82, 0.149, 10.15], [3.308, 9.922, 7.66], [0.474, 2.709, 12.186], [5.055, 7.336, 6.497], [0.297, 9.615, 10.123], [9.063, 7.66, 9.536], [6.829, 5.443, 10.049], [8.515, 2.021, 12.633], [9.264, 9.252, 9.757], [3.84, 5.497, 11.73], [1.452, 8.335, 6.756], [1.031, 9.946, 8.756], [2.17, 7.414, 10.348], [2.414, 2.087, 10.641], [5.306, 8.948, 6.274], [2.368, 6.077, 11.259], [7.542, 5.312, 15.147], [5.923, 6.235, 5.632], [10.247, 4.506, 8.942], [1.723, 9.815, 7.334], [6.281, 4.722, 6.203], [6.855, 5.044, 7.692], [4.933, 3.802, 6.275], [8.547, 2.899, 7.611], [9.44, 5.187, 6.538], [0.447, 2.175, 8.204], [0.943, 2.064, 6.635], [4.836, 10.209, 7.232], [1.497, 1.464, 11.826], [9.456, 2.906, 11.679], [2.506, 5.086, 16.265], [0.526, 9.434, 16.48], [0.839, 6.456, 21.957], [0.834, 8.898, 22.018], [9.588, 2.51, 21.596], [2.584, 6.506, 19.998], [4.334, 6.455, 21.955], [2.586, 1.258, 20.014], [2.584, 7.752, 21.587], [4.235, 3.842, 16.254], [0.759, 10.574, 18.36], [9.585, 9.23, 20.205], [3.235, 7.705, 15.691], [6.087, 2.51, 21.596], [7.773, 0.299, 18.417], [6.24, 1.958, 18.034], [9.674, 2.909, 16.305], [2.683, 6.493, 17.713], [6.082, 6.51, 19.997], [4.253, 2.54, 17.87], [0.838, 5.093, 20.48], [2.585, 3.976, 20.199], [7.836, 8.898, 22.02], [0.836, 3.655, 22.014], [8.037, 2.865, 18.292], [9.585, 7.754, 21.588], [9.558, 0.291, 16.438], [4.295, 10.546, 18.287], [6.224, 8.372, 17.001], [5.988, 7.567, 14.26], [4.954, 5.863, 15.944], [9.831, 6.685, 17.923], [4.336, 10.345, 20.496], [2.389, 10.286, 16.435], [9.588, 6.506, 20.001], [0.9, 3.927, 16.746], [7.837, 10.346, 20.498], [6.087, 3.981, 20.201], [7.837, 1.213, 21.973], [2.586, 2.508, 21.596], [0.836, 10.345, 20.497], [9.589, 3.976, 20.197], [7.839, 5.092, 20.478], [0.839, 1.211, 21.973], [4.334, 8.896, 22.016], [9.626, 1.567, 17.956], [4.337, 1.21, 21.972], [3.786, 8.242, 13.182], [4.188, 7.733, 18.159], [2.382, 2.566, 16.15], [6.187, 3.751, 16.934], [6.087, 9.234, 20.209], [7.839, 3.655, 22.011], [6.086, 1.262, 20.014], [6.085, 7.752, 21.587], [1.088, 7.755, 17.528], [7.719, 9.68, 16.68], [7.928, 9.404, 14.819], [4.335, 5.092, 20.479], [2.585, 9.231, 20.205], [7.839, 5.739, 18.123], [9.587, 1.257, 20.015], [9.173, 8.363, 17.16], [7.834, 6.458, 21.951], [6.678, 1.084, 16.19], [2.559, 1.318, 17.849], [0.958, 5.308, 18.384], [4.785, 10.315, 15.144], [4.335, 3.653, 22.012], [8.158, 4.242, 16.618], [4.207, 9.237, 16.7], [5.811, 6.483, 17.712], [7.363, 6.547, 13.963], [0.907, 2.616, 18.251], [4.824, 2.438, 14.856], [4.294, 5.2, 18.338], [4.311, 6.923, 14.431], [2.218, 9.485, 13.296], [2.97, 1.513, 14.596], [10.624, 9.13, 14.501], [8.882, 7.36, 13.671]]}, "run_times": ["melt and quench of 2 cells with the learned potential PET-MAD, 64 runs (153 atoms): 1,897 to 5,195 s each on 4 vCPUs (AMD EPYC, Intel Xeon).", "r²SCAN relaxation, 127 runs (153 atoms): 91 to 842 s each on 16 vCPUs (AMD EPYC, Intel Xeon).", "HSE06 single point, 4 runs (153 atoms): 380 to 517 s each on 16 vCPUs (AMD EPYC)."]}